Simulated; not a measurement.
{"formula": "Al2Sn(BO3)2F2", "space_group": "I4_1/amd", "property": "doping limits", "method": {"name": "r²SCAN supercells of the charged native defects, at one k-point, corrected for their size, and set against HSE06's band edges", "program": "VASP 6.6.1, with our DFT code for the band edges and the permittivity, and pydefect 0.10.1 for the correction", "known_error": "Where two crystals' limits differed by 0.75 eV or more, the one with the lower value had reached the higher measured carrier density in 26 of 26 p-type pairs, mostly against three oxides, and 36 of 47 n-type ones, and in wide gaps the limits can be too hopeful by 0.7 eV or more."}, "notes": ["A limit is the Fermi level at which the first of these native defects costs nothing, and says nothing of whether a dopant dissolves or is shallow. The growth may be as rich in F as the element is at 0 K, and isn't limited by the hot gas.", "The remaining notes are on the crystal's structure and ground state.", "The gap in r²SCAN is typically 20 to 30% too narrow, by our tests."], "caution": "Some of these results are doubtful; see the notes after them.", "values": {"host_band_gap_eV": 5.33, "p_type_limit_above_valence_band_eV": 0.98, "n_type_limit_below_conduction_band_eV": 1.36, "growth_for_these_limits": "the best for each doping"}, "structure": {"origin_choice": 2, "cell": {"a": 11.868, "c": 10.301}, "sites": [["Al", "16f", 0.1229, 0, 0], ["Sn", "8e", 0, 0.25, 0.1565], ["B", "16h", 0, 0.0851, 0.7761], ["O", "16h", 0, 0.0138, 0.8801], ["O", "32i", 0.0957, 0.1276, 0.72], ["F", "16g", 0.2294, 0.4794, 0.875]], "relaxed_in": "r²SCAN", "starting_structure": "a measured one from the Crystallography Open Database"}, "ground_state": {"method": "r²SCAN", "program": "our DFT code", "energy_above_hull_meV_per_atom": 0, "magnetic_order": "none"}, "notes_on_the_results": {"notes": ["The limits are from vacancies of Al, Sn, B, O and F; the vacancy of a whole BO₃ ion; interstitial Al, Sn, B, O and F; the antisites F on O, F on Al, F on B, F on Sn, O on Al, O on B, O on Sn, Al on F, Al on O, Al on Sn, B on F, B on O, B on Sn, Sn on F, Sn on O, Sn on Al, Sn on B and O on F. Net charges are in brackets, with any spin. With its electrons paired, each is taken at its usual charges, or, if it has none, at growing charges of both signs, up to one that is too great for it, and beyond 4 only as far as its ions' full charges lead. Unpaired electrons are tried where one of those states has a level for them. A listed state needn't be the defect's stable one anywhere in the gap, and at a high charge may include carriers that the host traps beside it. No molecular ion was calculated as an interstitial. The supercell has 52 atoms, and its images lie 9.8 Å apart. There, at one mean-value k-point, away from Γ, VASP relaxed 251 defect structures with PBEsol, and then, with r²SCAN, each defect's best at each charge that it held. A relaxation stops, often at its first step in the second functional, once it is predicted to gain under 4 meV more in the first or 8 meV in the second, and that gain is counted. One that runs out of steps may have up to 50 meV left. The size correction (after Kumagai and Oba) uses a static permittivity of 4.4 to 6.1 by axis.", "Aligned by the mean electrostatic potential, HSE06's valence-band top lies 0.44 eV below r²SCAN's, and its conduction-band bottom 0.20 eV above r²SCAN's, whose gap is 4.68 eV with the supercell's settings. These values leave out spin–orbit coupling, which narrows the ground state's gap by 0.02 eV. The chemical potentials are bounded by the crystal's competing phases, calculated in our DFT code with r²SCAN at 0 K, and by O₂ at 1000 K and 1 bar, with free energies from CODATA and the NIST-JANAF tables. Any lower form of its own formula is ignored.", "p-type limit: 0.98 eV, counted from the valence-band top into the gap. With the Fermi level there, F on O (+) costs nothing. This is in the growth that favours p-type doping most, with chemical potentials, counted from the elements at 0 K, of −4.29 eV for Al, 0.00 eV for Sn, −2.26 eV for B, −2.80 eV for O and −3.82 eV for F, in equilibrium with elemental Sn, solid SnO₂ from the Materials Project, solid Sn₃B₄O₉ from OQMD and solid Al₆(BO₃)₅F₃ from the Materials Project. The limit depends on how stable solid Sn₃B₄O₉ really is, for which only a predicted structure was used.", "In that growth, with the Fermi level at the valence-band top, the formation energies, in the order in which the donors would pin it, are −0.98 eV for F on O (+), −1.73 eV for interstitial Sn (2+), −0.84 eV for Sn on Al (+), −0.65 eV for the F vacancy (+), −0.89 eV for Sn on F (3+), −0.78 eV for the BO₃ vacancy (3+), −0.36 eV for the O vacancy (2+), −0.15 eV for interstitial Sn (+, spin 1/2), −0.37 eV for interstitial B (3+), −0.48 eV for Sn on O (4+), −0.21 eV for B on F (4+), 0.04 eV for interstitial Al (3+), 0.21 eV for B on F (3+, spin 1/2), 0.18 eV for Sn on F (2+, spin 1/2), 0.36 eV for Sn on O (3+, spin 1/2), 0.24 eV for interstitial B (2+, spin 1/2), 0.26 eV for the BO₃ vacancy (2+, spin 1/2), 0.25 eV for interstitial F (+), 2.52 eV for Al on O (5+), 1.07 eV for Sn on O (2+), 2.54 eV for Al on F (4+), 1.37 eV for B on F (2+), 3.37 eV for Al on O (4+, spin 1/2), 2.94 eV for Al on F (3+, spin 1/2), 2.07 eV for Sn on B (2+, spin 1/2), 2.12 eV for interstitial Al (2+, spin 1/2), 3.27 eV for B on O (3+), 3.45 eV for Al on O (3+), 1.15 eV for Al on Sn (+), 1.77 eV for Sn on F (+), 1.79 eV for B on Sn (+), 3.76 eV for Al on F (2+), 1.96 eV for Sn on B (+, spin 1), 4.12 eV for B on O (2+, spin 1/2), 2.19 eV for the O vacancy (+, spin 1/2), 4.42 eV for Al on O (2+, spin 1/2), 3.43 eV for Sn on O (+, spin 1/2), 11.59 eV for O on B (3+), 4.66 eV for B on F (+, spin 1/2), 5.15 eV for B on O (+), 5.97 eV for Al on O (+), 5.98 eV for Al on F (+, spin 1/2), 13.70 eV for O on Al (2+, spin 3/2) and 10.45 eV for O on B (+). Where a defect costs more at a greater charge, by these energies it never takes that charge with the Fermi level in the gap. For F on Sn (+), a lower form of Al on F (4+), a lower form of B on O (3+) and a lower form of Sn on O (2+) there is only a rough estimate from PBEsol, by which each would pin the Fermi level later. F on O (+) has 1 B at 1.42 Å and 1 Al at 2.00 Å, where O had 1 B at 1.37 Å and 1 Al at 1.86 Å, and lies 0.3 Å off the site.", "n-type limit: 1.36 eV, counted from the conduction-band bottom into the gap. With the Fermi level there, interstitial F (−) costs nothing. This is in the same growth. The limit depends on how stable solid Sn₃B₄O₉ really is, for which only a predicted structure was used.", "In that growth, with the Fermi level at the conduction-band bottom, the formation energies, in the order in which the acceptors would pin it, are −1.36 eV for interstitial F (−), −2.28 eV for the Sn vacancy (2−), −2.25 eV for interstitial O (2−), −1.00 eV for O on F (−), −0.94 eV for Sn on B (−), −2.82 eV for F on Sn (3−), −2.38 eV for interstitial O (3−, spin 1/2), −2.24 eV for the Al vacancy (3−), −2.92 eV for O on Sn (4−), −2.75 eV for O on B (4−, spin 1/2), −1.77 eV for the B vacancy (3−), −2.52 eV for O on B (5−), −1.00 eV for Sn on B (2−, spin 1/2), −1.51 eV for F on Al (4−), −0.99 eV for F on B (3−, spin 1/2), −1.41 eV for O on Sn (5−, spin 1/2), −0.79 eV for O on Al (4−, spin 1/2), −0.57 eV for O on Sn (3−, spin 1/2), −0.12 eV for Sn on Al (2−, spin 1/2), −0.08 eV for F on Sn (2−, spin 1/2), 0.00 eV for the B vacancy (2−, spin 1/2), 0.23 eV for F on Al (3−, spin 1/2), 0.64 eV for F on B (5−, spin 1/2), 0.25 eV for Sn on Al (−), 1.52 eV for O on B (3−), 1.59 eV for Sn on F (3−), 1.08 eV for the Al vacancy (2−, spin 1/2), 2.99 eV for Sn on O (4−), 2.46 eV for O on Al (3−), 2.92 eV for Sn on O (3−, spin 1/2), 2.09 eV for Sn on F (2−, spin 1/2), 2.26 eV for O on Sn (2−), 5.94 eV for Al on O (4−, spin 1/2), 6.03 eV for B on F (4−), 7.62 eV for Al on F (5−, spin 1/2), 1.56 eV for the Sn vacancy (−, spin 1/2), 3.13 eV for Sn on O (2−), 1.58 eV for interstitial O (−, spin 1/2), 6.69 eV for Al on F (4−, spin 1), 3.40 eV for O on B (2−, spin 1/2), 3.46 eV for F on B (2−), 5.51 eV for Al on O (3−), 5.92 eV for B on O (3−), 6.09 eV for B on F (3−, spin 1/2), 6.64 eV for Al on F (3−, spin 1/2), 2.42 eV for the F vacancy (−), 4.90 eV for O on Al (2−, spin 1/2), 5.19 eV for F on Al (2−), 5.95 eV for B on O (2−, spin 1/2), 6.23 eV for Al on O (2−, spin 1/2), 6.46 eV for B on F (2−), 3.30 eV for Sn on F (−, spin 1), 7.11 eV for Al on F (2−), 3.89 eV for Sn on O (−, spin 1/2), 4.83 eV for F on Sn (−), 5.61 eV for O on Sn (−, spin 1/2), 6.45 eV for O on B (−), 6.65 eV for F on B (−, spin 1/2), 6.94 eV for B on O (−), 7.35 eV for B on F (−, spin 1/2), 7.91 eV for Al on F (−, spin 1/2), 8.48 eV for Al on O (−), 8.91 eV for F on Al (−, spin 1/2) and 9.09 eV for O on Al (−). Where a defect costs more at a greater charge, by these energies it never takes that charge with the Fermi level in the gap. For a lower form of F on Al (3−, spin 1/2), F on B (4−), O on Al (5−), a lower form of O on B (3−), a lower form of O on B (5−), B on F (5−) and a lower form of Sn on O (4−) there is only a rough estimate from PBEsol, by which each would pin the Fermi level later. Interstitial F (−) has 1 Sn at 2.06 Å.", "HSE06 often falls short in a gap this wide. DD-RSH-CAM, a hybrid whose exact exchange follows the crystal's screening in r²SCAN, puts the band edges 7.4 eV apart, by our DFT code and without spin–orbit coupling. In oxides that is often 0.5 eV or more too wide. With its edges in place of HSE06's, the same defects would give a p-type limit of 2.30 eV and an n-type limit of 2.09 eV. In our tests on four oxides and nitrides, published n-type limits lay within about 0.2 eV of DD-RSH-CAM's, and three p-type ones between the two hybrids'.", "Interstitial F (2+), interstitial Sn (4+), interstitial Sn (3+), F on Al (2+), F on Al (+), F on B (2+), F on B (+), F on Sn (3+), F on Sn (2+), O on Al (+), O on Al (3+), O on B (2+), O on Sn (2+), O on Sn (+), B on O (5+) and B on O (4+) are left out, since each doesn't hold that charge here, and takes electrons from the valence band or from distant atoms. The B vacancy (4−), O on B (6−), B on O (4−), Sn on F (4−) and Sn on O (5−) are left out, since each doesn't hold that charge here, and gives electrons to the conduction band or to distant atoms. Whether a defect holds a charge was tested only in PBEsol or r²SCAN, so a state that is left out might be held with the Fermi level between r²SCAN's band edge and HSE06's. A hole or an electron in a wide orbital that is made of a band's own states is taken to move with that band's edge from r²SCAN to HSE06. The formation energies above include that change, which is 0.44 eV for O on Al (2+, spin 3/2)."]}, "run_times": {"this_property": ["Our DFT code, r²SCAN single point (52 atoms, 3×3×3 k-mesh): 24 s on 4 vCPUs (AMD EPYC).", "Our DFT code, HSE06 single point (52 atoms, 2×2×2 k-mesh): 1.7 min on 16 vCPUs (AMD EPYC).", "Our DFT code, r²SCAN single point with band energies (52 atoms, 3×3×3 k-mesh, bands at 4 k-points): 11 s on 16 vCPUs (AMD EPYC).", "Our DFT code, r²SCAN DFPT Γ-point phonons, permittivity and Born charges with their ground state (52 atoms, 3×3×3 k-mesh, further k-points of its own for the field's response): 2.6 min on 16 vCPUs (AMD EPYC).", "pydefect, finite-size charge corrections, 366 runs: 1 to 4 s each on 4 vCPUs, summing to 16 min.", "Our DFT code, r²SCAN DFPT permittivity and Born charges with their ground state (52 atoms, 3×3×3 k-mesh, further k-points of its own for the field's response): 30 s on 16 vCPUs (AMD EPYC).", "Our DFT code, RPA@r²SCAN dielectric matrix at one q-point with its ground state (52 atoms, 1 k-point, 3,026 empty bands, 100 eV screening cutoff): 2.5 min on 16 vCPUs (AMD EPYC).", "Our DFT code, DD-RSH-CAM single point (52 atoms, 2×2×2 k-mesh): 2.9 min on 16 vCPUs (AMD EPYC).", "Its runs, timed or not, include those on the perfect crystal, and any on an element, but not those behind its hull of competing phases."]}}